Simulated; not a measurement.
{"formula": "SrCuIn4", "space_group": "Cmcm", "property": "plasma frequency and Fermi velocity", "method": {"name": "r²SCAN", "program": "The DFT code and BoltzTraP2 26.3.1", "known_error": "In our tests on 28 metals, its plasma frequencies missed the measured ones by 13% in the median and were mostly too high, most of all in the magnets Fe and FeSn, at 1.7 and 2.6 times the measured."}, "notes": ["BoltzTraP2 interpolated the bands from 2261 irreducible k-points. The sums over the Fermi surface are at 300 K, without spin–orbit coupling. The plasma frequency is Drude's, unscreened. All electrons are taken to have one mean free path λ, which isn't calculated. Correlations that make electrons heavier are left out."], "values": {"plasma_frequency_eV": 4.91, "rms_fermi_velocity_1e5_m_per_s": 8.61, "resistivity_times_mean_free_path_1e-16_ohm_m2": 18.9, "lowest_plasma_frequency_eV": 4.63, "highest_plasma_frequency_eV": 5.36, "resistivity_times_mean_free_path_along_best_axis_1e-16_ohm_m2": 17.0, "resistivity_times_mean_free_path_along_worst_axis_1e-16_ohm_m2": 20.2}, "structure": {"cell": {"a": 4.53, "b": 17.178, "c": 7.494}, "sites": [["Sr", "4c", 0, 0.3796, 0.25], ["Cu", "4c", 0, 0.7273, 0.25], ["In", "4a", 0, 0, 0], ["In", "4c", 0, 0.5732, 0.25], ["In", "8f", 0, 0.1869, 0.0514]], "relaxed_in": "r²SCAN", "starting_structure": "a calculated one from the Alexandria database"}, "ground_state": {"method": "r²SCAN", "program": "dft", "energy_above_hull_meV_per_atom": 7, "magnetic_order": "none"}, "notes_on_the_results": {"notes": ["The plasma frequency is 5.36 eV along a, 4.70 along b and 4.63 along c, with a root mean square of 4.91. On their own k-mesh, these sums have 0.30 states per eV and atom at the Fermi level.", "The resistivity times λ is 17.0 × 10⁻¹⁶ Ω m² along a, 19.9 along b and 20.2 along c, with a harmonic mean of 18.9."]}, "run_times": {"this_property": ["r²SCAN single point with band energies, 10 runs (12 atoms, 162 k-points): from 14 s (bands at 70 k-points) to 49 s (bands at 1,130 k-points) on 16 vCPUs (AMD EPYC), summing to 4.9 min.", "BoltzTraP2, band interpolation and Boltzmann transport, 5 runs (12 atoms, 7 bands): from 9 s (70 irreducible k-points) to 67 s (2,261 irreducible k-points) on 4 vCPUs (AMD EPYC), summing to 2.1 min.", "Together these used 87 vCPU-minutes."]}}